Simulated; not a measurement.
{"formula": "C7H5BrCl2O2", "space_group": "P-1", "property": "orbital make-up of the electronic states", "method": {"name": "r²SCAN+rVV10, with Löwdin's projections of the states", "program": "our DFT code", "known_error": "In our tests on 61 crystals, our DFT code and VASP agreed within 0.05 eV on a centre and 1 point on a share nine times in ten, but another choice of orbitals often changes a share by 10 to 60% of itself, and typically moves a centre by 0.1 eV, or by 0.3 for an early metal's d and 0.7 for a metal's p."}, "notes": ["Our DFT code projects the states on free atoms' orbitals, made orthogonal by Löwdin's method, and our own script averages over energy, so counts and shares are approximate.", "A shell's centre is the mean energy of the middle 80% of its filled states, over all its element's atoms, and its marks are the means around their 10% and 90% points. Its count includes its share of the bonds, so a formally empty shell has one too.", "Energies are from the valence-band top, and states are counted down to −12 eV. A shell may have gaps between its marks, so its centre is a mean and needn't be a level. Weight in a distant band can pull a mark far out, and the centre too.", "The shares of the highest filled and the lowest empty state are means over any states that are degenerate with them. Those within 0.3 eV can differ, since a flatter band nearby can outweigh that state.", "The rest of the states lies in shells that aren't named, such as most elements' outer s, or in no orbital, as between the atoms.", "These states are calculated without spin–orbit coupling, which would split Br 4p.", "The remaining notes are on the crystal's structure and ground state.", "In a crystal of molecules, the gap in r²SCAN+rVV10 was typically 35 to 45% narrower than by G₀W₀ in our tests."], "caution": "Some of these results are doubtful; see the notes after them.", "structure": {"cell": {"a": 8.041, "b": 9.134, "c": 12.02, "alpha": 85.77, "beta": 75.38, "gamma": 80.21}, "sites": [["C", "2i", 0.0052, 0.473, 0.2714], ["C", "2i", 0.0154, 0.2985, 0.4308], ["C", "2i", 0.0199, 0.9456, 0.2372], ["C", "2i", 0.0682, 0.634, 0.6525], ["C", "2i", 0.1631, 0.5147, 0.2733], ["C", "2i", 0.1746, 0.3394, 0.4346], ["C", "2i", 0.1886, 0.9697, 0.0466], ["C", "2i", 0.2041, 0.8519, 0.4974], ["C", "2i", 0.2258, 0.1061, 0.0687], ["C", "2i", 0.2472, 0.4446, 0.3561], ["C", "2i", 0.2619, 0.9091, 0.938], ["C", "2i", 0.3362, 0.1796, 0.9838], ["C", "2i", 0.3723, 0.9847, 0.8543], ["C", "2i", 0.4143, 0.1206, 0.8759], ["H", "2i", 0.0558, 0.1348, 0.7123], ["H", "2i", 0.0628, 0.9466, 0.7649], ["H", "2i", 0.1284, 0.9555, 0.2741], ["H", "2i", 0.1904, 0.663, 0.6586], ["H", "2i", 0.1701, 0.1571, 0.1509], ["H", "2i", 0.16, 0.6679, 0.1543], ["H", "2i", 0.1864, 0.9058, 0.5786], ["H", "2i", 0.2336, 0.9317, 0.4265], ["H", "2i", 0.3109, 0.7586, 0.4879], ["H", "2i", 0.448, 0.7243, 0.182], ["O", "2i", 0.0465, 0.8046, 0.4904], ["O", "2i", 0.0834, 0.8892, 0.1242], ["O", "2i", 0.2384, 0.6165, 0.1997], ["O", "2i", 0.473, 0.8153, 0.2073], ["Br", "2i", 0.4628, 0.4972, 0.356], ["Br", "2i", 0.4749, 0.9063, 0.7081], ["Cl", "2i", 0.1011, 0.4384, 0.8294], ["Cl", "2i", 0.2127, 0.7406, 0.9122], ["Cl", "2i", 0.2796, 0.2549, 0.5365], ["Cl", "2i", 0.3801, 0.3504, 0.012]], "relaxed_in": "r²SCAN+rVV10", "starting_structure": "a measured one from the Crystallography Open Database"}, "values": {"filled_shells": {"C 2p": {"electrons_per_atom": 2.6, "centre_eV": -5.75, "lower_mark_eV": -9.8, "upper_mark_eV": -1.3}, "H 1s": {"electrons_per_atom": 0.6, "centre_eV": -6.14, "lower_mark_eV": -10.1, "upper_mark_eV": -3.2}, "O 2p": {"electrons_per_atom": 4.4, "centre_eV": -5.32, "lower_mark_eV": -9.4, "upper_mark_eV": -1.8}, "Br 4p": {"electrons_per_atom": 5.0, "centre_eV": -3.05, "lower_mark_eV": -6.3, "upper_mark_eV": -1.4}, "Cl 3p": {"electrons_per_atom": 5.0, "centre_eV": -3.89, "lower_mark_eV": -7.1, "upper_mark_eV": -2.0}}, "shares_within_0.3_eV_of_the_valence_band_top_percent": {"C 2p": 55, "O 2p": 30, "Cl 3p": 9, "Br 4p": 2, "H 1s": 2, "the rest": 2}, "shares_within_0.3_eV_of_the_conduction_band_bottom_percent": {"C 2p": 76, "Cl 3p": 6, "Br 4p": 5, "H 1s": 1, "the rest": 12}, "shares_of_the_highest_filled_state_percent": {"C 2p": 54, "O 2p": 29, "Cl 3p": 13, "H 1s": 2, "Br 4p": 1, "the rest": 1}, "shares_of_the_lowest_empty_state_percent": {"C 2p": 82, "Cl 3p": 4, "Br 4p": 3, "the rest": 10}}, "ground_state": {"method": "r²SCAN+rVV10", "program": "our DFT code", "energy_above_hull_meV_per_atom": 275, "magnetic_order": "none"}, "notes_on_the_results": {"notes": ["What a shell has below the lowest energy that is counted, as in the 2s bands of N, O and F, is left out, so its count can be short. That limit may run through a band here, so the marks and centres of H 1s may depend on it."]}, "run_times": {"this_property": ["Our DFT code, r²SCAN+rVV10 single point with density of states (68 atoms, 36 k-points, 280-point k-mesh for the density of states): 6.4 min on 16 vCPUs (Intel Xeon)."]}}